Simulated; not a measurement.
{"formula": "CdZn3Se4", "space_group": "Amm2", "property": "point defect", "of": {"defect": "Al on Zn's site", "site": ["Zn", "4e", 0.5, 0.2486, 0.2477]}, "method": {"name": "HSE06 supercell at one k-point, with the atoms held where r²SCAN+rVV10 left them after a search in PBEsol, and corrected for its size", "program": "VASP 6.6.1, with our DFT code for the band gap and the permittivities, and pydefect 0.10.1 for the correction"}, "notes": ["Charges from +1 to −1 were calculated, in a supercell of 48 atoms whose images lie 10.8 Å apart. There, at one mean-value k-point, away from Γ, VASP relaxed 13 defect structures with PBEsol, and then, with r²SCAN+rVV10, the best at each charge that the defect held. A relaxation stops, often at its first step in the second functional, once it is predicted to gain under 4 meV more in the first or 8 meV in the second, and that gain is counted. One that runs out of steps may have up to 50 meV left. The size correction (after Kumagai and Oba) uses a static permittivity of 9.6 to 9.7 by axis. Of two sites it is on the one that is lowest at a charge of +1, by 0.09 eV in PBEsol. Its other charges were started only there, and on another site its levels may differ.", "Only the nearest neighbours are listed, so longer bonds may be left out.", "A shallow level's depth isn't the hybrid's own, since the model takes its mass and permittivity from the study in r²SCAN.", "The remaining notes are on the crystal's structure and ground state.", "The gap in r²SCAN+rVV10 is typically 20 to 30% too narrow, by our tests."], "caution": "Some of these results are doubtful; see the notes after them.", "structure": {"cell": {"a": 4.057, "b": 8.147, "c": 11.548}, "sites": [["Cd", "2a", 0, 0, 0], ["Zn", "2a", 0, 0, 0.4969], ["Zn", "4e", 0.5, 0.2486, 0.2477], ["Se", "2b", 0.5, 0, 0.3722], ["Se", "2b", 0.5, 0, 0.8606], ["Se", "4d", 0, 0.2381, 0.6284]], "relaxed_in": "r²SCAN+rVV10", "starting_structure": "a calculated one from the Materials Project"}, "values": {"host_band_gap_eV": 2.03, "stable_charges": [1, 0], "transition_levels": [{"charges": "+1/0", "above_valence_band_eV": 2.01, "below_conduction_band_eV": 0.02, "kind": "shallow donor"}]}, "ground_state": {"method": "r²SCAN+rVV10", "program": "our DFT code", "energy_above_hull_meV_per_atom": 19, "magnetic_order": "none"}, "notes_on_the_results": {"notes": ["VASP then ran HSE06 on two of the defect's structures and on the perfect cell, with the atoms held. Those are the states that were stable in r²SCAN or might become so, and the hybrid hasn't tested any other charge. The valence-band top is the perfect cell's highest level, moved by r²SCAN's step from its k-point to the true top, and the gap of 2.0 eV is HSE06's by our DFT code.", "As the Fermi level rises through the gap, the defect's charge goes from +1 to 0. (+1/0) is shallow: no deeper state of its electron was found, and a hydrogen-like model with a calculated band mass of 0.13 free-electron masses binds it by roughly 0.019 eV. No negative state was found to be stable in the gap.", "Counting from the valence-band top, the study from r²SCAN+rVV10's energies, in the same gap, has (+1/0) shallow, about 0.019 eV from the conduction-band bottom by a hydrogen-like model.", "At a charge of +1, it has 4 Se at 2.37 to 2.44 Å, where Zn had 4 Se at 2.43 to 2.48 Å.", "In HSE06 some of the charge is in a band at a charge of 0, so that state is left out.", "These further numbers aren't settled. A state at a charge of 0 isn't counted, since some of the charge is in a band. If it is counted, then by HSE06's own states, at +1 and 0, (+1/0) lies 0.92 eV inside the conduction band. The energy of so spread an electron depends on the cell. At its one k-point, the perfect crystal's lowest empty level lies 1.30 eV above the conduction-band bottom, and the electron gains up to 0.11 eV by exchange with itself.", "The remaining notes are on the crystal's structure and ground state.", "Another structure of this formula, one from the Materials Project in space group P-43m, lies 6 meV per atom below the crystal."], "on_the_method": {"known_error": "Twenty donors' levels were 0.13 eV from measured ones on average, but the eight deeper than 0.1 eV were 0.3 off and the worst 1.2."}}, "run_times": {"this_property": ["Our DFT code, r²SCAN single point, 2 runs (8 atoms): 9 s (54 k-points) and 20 s (224 k-points) on 4 vCPUs (AMD EPYC).", "Our DFT code, r²SCAN single point with band energies, 2 runs (8 atoms, 54 k-points): 8 s (bands at 4 k-points) and 14 s (bands at 76 k-points) on 4 vCPUs (AMD EPYC).", "Our DFT code, HSE06 single point (8 atoms, 54 k-points): 24 s on 16 vCPUs (AMD EPYC).", "Our DFT code, r²SCAN single point with band energies (8 atoms, 96 k-points, bands at 4 k-points): 11 s on 4 vCPUs (Intel Xeon).", "Our DFT code, r²SCAN DFPT Γ-point phonons, permittivity and Born charges with their ground state (8 atoms, 80 k-points, 539-point k-mesh for the density and further k-points of its own for the field's response): 2.6 min on 16 vCPUs (Intel Xeon).", "pydefect, finite-size charge corrections, 13 runs: 2 to 3 s each on 4 vCPUs (Intel Xeon), summing to 35 s.", "Its runs, timed or not, include those on the perfect crystal, and the semilocal search for the defect's structures."]}}